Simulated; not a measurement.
{"formula": "Cs2ReF6", "space_group": "P-3m1", "property": "relaxed structure and formation energy", "method": {"name": "r²SCAN", "program": "dft", "known_error": "On oxides and halides in our tests, it missed measured formation enthalpies by 0.07 eV per atom and volumes by 1% on average. Its competing phases and elements may have used any of our builds. Put on one zero, their energies agreed within 0.13 meV per atom in nine of ten, but about one magnetic run in fifty ended in another state."}, "notes": ["A learned potential took the relaxation's first steps, and DFT finished it. No distortion of lower symmetry was looked for, except any that an order of spins or orbitals brings, so the crystal may be unstable against one.", "The values with spin–orbit coupling rest on a further run, with no atom moved and the spins started along c. All the others leave it out.", "The hull is built from a list of measured and predicted phases of these elements, in the same method. Most of those were relaxed by a learned potential and then loosely by DFT, which in a few left the potential's cell as it was.", "In our tests the cohesive energies of 22 transition metals missed by 0.4 eV per atom on average, and a compound carries its elements' errors in proportion.", "The formation energy is relative to bcc Cs, hcp Re and F₂ molecules.", "The relaxed crystal is itself among the listed phases, one from the Materials Project.", "Its gap is called direct or indirect in the zone of the magnetic cell, which is twice as large as the crystal's primitive cell and folds its bands.", "With spin–orbit coupling a gap in r²SCAN is usually too narrow, so it needn't be nearer the real one than the gap without.", "The magnetic orders were compared without spin–orbit coupling, which is strong on Re, and can change which is lowest.", "r²SCAN can choose the wrong magnetic order, or give one to a crystal that really has none."], "caution": "Some of these results are doubtful; see the notes after them.", "values": {"formation_energy_eV_per_atom": -2.798, "energy_above_hull_meV_per_atom": 0, "cohesive_energy_eV_per_atom": 4.37, "band_gap_eV": 2.69, "gap_is_direct": false, "least_direct_gap_eV": 2.71, "density_g_per_cm3": 5.52, "volume_Å3_per_atom": 18.93, "magnetic_order": "antiferromagnetic", "kind_of_order_is_decided_in_this_method": true, "net_moment_μB_per_formula_unit": 0.0, "formation_energy_with_spin_orbit_eV_per_atom": -2.791, "band_gap_with_spin_orbit_eV": 2.34, "dimensions_of_bonding": 3, "is_polar": false, "nearest_neighbours_Å": {"Re–F": 1.97, "Cs–F": 3.13}, "neighbours": {"Cs": "12 F (3 at 3.13, 6 at 3.18 and 3 at 3.23 Å) [CsF₁₂ anticuboctahedron]", "Re": "6 F at 1.97 Å [ReF₆ octahedron, angles 87 to 93°]", "F": "1 Re at 1.97 Å and 4 Cs (1 at 3.13, 2 at 3.18 and 1 at 3.23 Å)"}, "shortest_distances_of_other_pairs_Å": {"Cs–Re": 3.92}, "lowest_mixture_of_other_formulas": [{"formula": "Cs3ReF7", "space_group": "P4/mbm", "share_of_atoms": 0.667, "formation_energy_eV_per_atom": -2.805, "structure_is_by_analogy": true}, {"formula": "CsReF6", "space_group": "R-3", "share_of_atoms": 0.323, "formation_energy_eV_per_atom": -2.657, "structure_is_from": "the Materials Project"}, {"formula": "Re", "share_of_atoms": 0.01}], "energy_above_that_mixture_meV_per_atom": -69}, "structure": {"cell": {"a": 6.298, "c": 4.961}, "sites": [["Cs", "2d", "1/3", "2/3", 0.2969], ["Re", "1a", 0, 0, 0], ["F", "6i", 0.1511, 0.8489, 0.7841]], "relaxed_in": "r²SCAN", "before_relaxation": {"source": "a calculated one from the Materials Project", "space_group": "P-3m1", "cell": {"a": 6.281, "c": 4.949}, "sites": [["Cs", "2d", "1/3", "2/3", 0.2988], ["Re", "1a", 0, 0, 0], ["F", "6i", 0.1525, 0.8475, 0.7826]]}}, "notes_on_the_results": {"notes": ["The lowest orders that were compared lie within 1 meV per magnetic atom of each other, so in this method the crystal would order only below about 10 K, if at all, unless other pairs of spins couple more strongly.", "Another structure of this formula, one built by analogy with a form of Cs₂MnF₆, in space group Fm-3m, lies 14 meV per atom above the crystal.", "Without a U, the gap in r²SCAN of a compound with moments on an open d shell can be several times too narrow."]}, "run_times": {"relaxation_and_ground_state": ["The learned potential PET-MAD, first guess at the structure, which DFT may not use (9 atoms): 12 s on 4 vCPUs (AMD EPYC).", "r²SCAN single point, 8 runs: from 6 s (9 atoms, 48 k-points, light settings) to 16 s (9 atoms, 252 k-points, spin-polarised) on 4 vCPUs, summing to 90 s.", "r²SCAN single point (18 atoms, 144 k-points, spin-polarised): 14 s on 16 vCPUs (AMD EPYC).", "r²SCAN relaxation (9 atoms, 80 k-points, spin-polarised, 6 steps): 13 s on 4 vCPUs (AMD EPYC).", "r²SCAN single point with band energies, 3 runs (18 atoms, spin-polarised): from 8 s (24 k-points, bands at 10 k-points) to 25 s (144 k-points, bands at 84 k-points) on 16 vCPUs (AMD EPYC), summing to 54 s.", "r²SCAN+SOC single point with band energies, 2 runs (18 atoms, 24 k-points): 19 s (bands at 10 k-points) and 23 s (with a search for the band edges over many further k-points) on 16 vCPUs (AMD EPYC).", "Together these used 37 vCPU-minutes."]}}